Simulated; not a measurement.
{"formula": "Rb2B2P2S9", "space_group": "Pmn2_1", "property": "spin–orbit splittings at the band edges", "method": {"name": "r²SCAN with spin–orbit coupling", "program": "dft", "known_error": "In our tests on 11 semiconductors with no atom heavier than tellurium, r²SCAN's split-off energies were typically 5% under the measured ones (in Carrier and Wei, arXiv:cond-mat/0403409), while its gaps are usually too narrow, and its spin splittings have had only one test against measurement (Sakano et al., arXiv:1205.3005)."}, "notes": ["The bands, and so the gap, were made self-consistent with spin–orbit coupling, with no atom moved.", "Coordinates of k are in the reciprocal axes of the conventional cell.", "The remaining notes are on the crystal's structure and ground state.", "The gap in r²SCAN+rVV10 is typically 20 to 30% too narrow, by our tests."], "structure": {"cell": {"a": 6.407, "b": 11.864, "c": 9.356}, "sites": [["Rb", "2a", 0, 0.097, 0], ["Rb", "2a", 0, 0.5831, 0.3692], ["B", "4b", 0.2441, 0.7934, 0.0534], ["P", "2a", 0, 0.565, 0.9719], ["P", "2a", 0, 0.791, 0.7545], ["S", "2a", 0, 0.1525, 0.6447], ["S", "2a", 0, 0.4003, 0.9831], ["S", "2a", 0, 0.6116, 0.7539], ["S", "2a", 0, 0.8308, 0.5508], ["S", "2a", 0, 0.8472, 0.1566], ["S", "4b", 0.2362, 0.3705, 0.564], ["S", "4b", 0.2393, 0.1512, 0.3574]], "relaxed_in": "r²SCAN+rVV10", "starting_structure": "a guess, made by putting other elements into another crystal's structure, and relaxing or resizing it with learned potentials"}, "values": {"r²SCAN_gap_without_the_coupling_eV": 2.79, "r²SCAN_gap_with_the_coupling_eV": 2.78, "valence_top_at": "zone-boundary point k = (0, 0.5, 0)", "conduction_bottom_at": "zone-boundary point k = (0, 0.5, 0)", "valence_spin_splitting_meV": 0, "valence_spin_splitting_coefficient_α_eV_Å": 0.12, "conduction_spin_splitting_meV": 0, "conduction_spin_splitting_coefficient_α_eV_Å": "under 0.05"}, "ground_state": {"method": "r²SCAN+rVV10", "program": "dft", "energy_above_hull_meV_per_atom": 0, "magnetic_order": "none"}, "notes_on_the_results": {"notes": ["Without the coupling, neither edge is a threefold level that lies clear of the other bands, so no split-off energy is given.", "Spins at the valence edge: the band's two branches lie within 1 meV of each other. Near the zone-boundary point k = (0, 0.5, 0) they part by 2αk, with a linear coefficient α of 0.12 eV Å along [1 0 0] and next to nothing across it. The spins keep mostly to one axis, along [0 1 0]. Their component along it makes up 100% of their squared length, with each direction of k weighted by its splitting squared. Rashba's pattern makes up 48% of the spins' squared length, with the same weights.", "Spins at the conduction edge: the band's two branches lie within 1 meV of each other. Near the zone-boundary point k = (0, 0.5, 0) they have no splitting that is linear in k, or one with a coefficient under 0.05 eV Å. The fit gives about 0.014, which is too small to be resolved here."]}, "run_times": {"this_property": ["r²SCAN single point (30 atoms, 12 k-points): 22 s on 4 vCPUs (Intel Xeon).", "r²SCAN single point (30 atoms, 60 k-points): 19 s on 16 vCPUs (Intel Xeon).", "r²SCAN single point with band energies, 2 runs (30 atoms, 12 k-points): 12 s (bands at 13 k-points) and 22 s (bands at 54 k-points) on 16 vCPUs (Intel Xeon).", "r²SCAN+SOC single point with band energies (30 atoms, 12 k-points, with a search for the band edges over many further k-points): 5.4 min on 16 vCPUs (Intel Xeon).", "Together these used 1.7 vCPU-hours."]}}